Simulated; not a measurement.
{"material": "amorphous Si₉₄Sr₆ oxynitride with 39% N", "family": "silicate glasses and oxynitrides", "design": {"base": "Si", "second": "Sr", "second_percent": 6, "third": null, "third_percent": 0, "fourth": null, "fourth_percent": 0, "nitrogen": 39}, "nominal_atomic_percent": {"N": 24.13, "O": 37.75, "Si": 35.83, "Sr": 2.29}, "method": "One cell of this glass, which learned potentials quenched from the melt and DFT then relaxed. One cell's values scatter about the glass's. Springs kept the hot anions from pairing. So fast a quench leaves more disorder than a real glass has, and the composition may really crystallise or unmix. VASP then calculated the cells in r²SCAN+rVV10 at one k-point, without spin. A cell counts as relaxed if no force is over 0.15 eV/Å. A learned potential proposes how the ions follow a strain or a field, and directions in which it slides are pinned. That can leave one cell's modulus a fifth too high. The moduli are Voigt's averages, an upper bound. Neighbours are counted within 1.32 times the cation's usual distance to its three nearest anions, and their means are over the cations. The mean bond length averages each kind of bond's median. The formation energy is from the elements' crystals and molecules, whose runs had their own cutoff and k-meshes, with no correction. The electrons' responses are plain r²SCAN's. The spectrum is of independent electrons on a finer mesh, with the empty bands raised by HSE06's shift. Tauc's line is fitted where α is 30,000 to 200,000 per cm, and no gap is given where it ends well below the cells' lowest transitions. The index is at 633 nm, from ε∞ in a finite field, with that spectrum's dispersion.", "check_against_measurements": {"summary": "Against measurements on dense films and bulk glasses of oxides and oxynitrides, this method's mean error, and its root-mean-square error in a change, were: density 1% low and 5% (45 cases); Young's modulus 18% low and 21% (29 cases); index 1% high and 3% (34 cases); dielectric constant κ 3% low and 37% (76 cases); Tauc gap 13% low and 23% (31 cases, and 1 with no value). Over amorphous materials of all sorts, they were 1% high and 2% for 50 bond lengths, and 1% high and 13% for 53 coordination numbers. No formation energy or thermal conductivity was compared.", "properties": {"density": {"bar": "met", "least_change_taken_as_resolved": "12%"}, "Young's modulus": {"bar": "missed, with an error in a change of 21% (23% among films), against a bar of 11% and 64% for predicting no change", "least_change_taken_as_resolved": "26%"}, "refractive index": {"bar": "missed, with an error in a change of 4.1% among films, against a bar of 3.5% and 19% for predicting no change", "least_change_taken_as_resolved": "7%"}, "dielectric constant κ": {"bar": "missed, with an error in a change of 37% (45% among films), against a bar of 15% and 90% for predicting no change", "least_change_taken_as_resolved": "57%"}, "Tauc gap": {"bar": "missed, with an error in a change of 23%, against a bar of 9% and 39% for predicting no change", "least_change_taken_as_resolved": "26%"}, "mean bond length": {"bar": "missed, with an error in a change of 2.7% among films, against a bar of 2% and 22% for predicting no change", "least_change_taken_as_resolved": "4%"}, "mean coordination number": {"bar": "missed, with an error in a change of 13% (15% among films), against a bar of 10% and 69% for predicting no change", "least_change_taken_as_resolved": "17%"}}}, "atoms_in_the_cell": {"N": 24, "O": 37, "Si": 35, "Sr": 3}, "density_g_per_cm3": 2.973, "youngs_modulus_gpa": 140.829, "mean_coordination": 4.237, "mean_bond_length_angstrom": 1.801, "formation_energy_ev_per_atom": -2.187, "bulk_modulus_gpa": 99.507, "shear_modulus_gpa": 55.702, "failures": [], "structure_from_the_learned_potential": {"cubic_cell_side_angstrom": 10.682, "positions_angstrom": {"N": [[1.306, 6.232, 9.499], [4.395, 10.544, 10.53], [3.85, 5.465, 8.858], [3.322, 2.285, 0.891], [1.508, 3.452, 2.815], [2.844, 5.157, 0.854], [0.846, 8.618, 0.289], [5.985, 8.712, 0.533], [0.33, 6.234, 1.605], [1.283, 1.006, 7.199], [1.827, 9.011, 8.432], [1.652, 3.392, 5.584], [5.195, 0.587, 2.236], [5.831, 5.443, 3.855], [3.555, 1.822, 3.656], [5.592, 3.424, 1.979], [2.54, 10.503, 1.999], [1.66, 0.562, 10.174], [0.816, 8.637, 3.185], [5.572, 5.828, 0.463], [1.489, 9.219, 5.754], [10.418, 0.104, 1.633], [1.162, 0.781, 4.227], [3.496, 7.685, 10.388]], "O": [[3.525, 5.121, 4.776], [8.025, 6.726, 4.751], [7.961, 9.106, 5.905], [5.755, 8.027, 4.225], [6.825, 0.926, 10.508], [9.276, 8.403, 1.7], [3.878, 9.621, 4.178], [7.905, 2.446, 8.739], [7.579, 10.453, 1.707], [7.729, 1.146, 5.219], [1.948, 5.799, 6.916], [5.698, 3.222, 9.944], [5.697, 9.957, 6.136], [7.825, 4.116, 0.692], [4.687, 3.918, 6.898], [0.82, 3.839, 0.296], [7.241, 6.993, 2.225], [7.832, 3.433, 3.642], [5.561, 3.243, 4.759], [9.9, 0.002, 6.111], [5.707, 1.097, 8.105], [1.387, 6.368, 4.557], [9.919, 2.699, 4.739], [5.272, 9.045, 8.569], [10.287, 10.473, 9.323], [5.455, 6.045, 6.364], [9.047, 10.025, 3.778], [6.503, 5.384, 8.574], [7.873, 6.918, 10.162], [8.959, 4.871, 8.601], [7.981, 3.573, 6.336], [1.841, 3.626, 8.298], [10.208, 2.905, 7.592], [8.275, 7.09, 7.483], [3.812, 8.096, 6.23], [3.534, 10.466, 7.229], [10.144, 7.595, 5.628]], "Si": [[6.074, 10.511, 0.904], [3.99, 5.982, 10.486], [5.036, 4.708, 5.393], [2.076, 5.083, 5.473], [6.429, 1.916, 9.296], [3.8, 0.178, 3.156], [1.157, 0.015, 8.619], [2.198, 3.515, 1.287], [2.696, 9.077, 6.939], [8.724, 3.487, 7.767], [8.579, 7.624, 6.0], [2.221, 5.211, 8.404], [1.057, 10.404, 2.84], [8.386, 2.642, 5.013], [6.733, 7.163, 0.668], [4.49, 2.18, 2.191], [4.677, 8.942, 10.12], [3.037, 0.621, 0.488], [4.872, 8.902, 5.249], [1.85, 7.902, 9.763], [5.111, 10.368, 7.608], [5.125, 5.22, 7.758], [0.379, 10.249, 0.113], [0.784, 0.13, 5.76], [0.143, 7.863, 1.686], [1.088, 2.747, 7.127], [1.949, 2.399, 4.048], [6.243, 4.154, 0.539], [8.966, 9.917, 2.182], [6.275, 3.871, 3.45], [6.743, 6.812, 3.761], [1.137, 5.488, 0.371], [0.795, 7.962, 4.789], [8.572, 10.45, 5.251], [7.919, 6.129, 8.74]], "Sr": [[3.443, 6.709, 2.863], [10.042, 4.722, 3.375], [9.343, 2.396, 0.179]]}}, "structure_relaxed_by_dft": {"cubic_cell_side_angstrom": 10.669, "positions_angstrom": {"N": [[1.298, 6.225, 9.482], [4.393, 10.536, 10.533], [3.844, 5.47, 8.846], [3.311, 2.292, 0.893], [1.526, 3.475, 2.828], [2.827, 5.159, 0.845], [0.826, 8.605, 0.281], [5.989, 8.704, 0.525], [0.301, 6.225, 1.592], [1.283, 1.001, 7.187], [1.82, 9.002, 8.414], [1.653, 3.376, 5.581], [5.19, 0.595, 2.234], [5.818, 5.433, 3.85], [3.552, 1.815, 3.655], [5.573, 3.435, 1.975], [2.539, 10.491, 1.994], [1.653, 0.557, 10.158], [0.807, 8.622, 3.171], [5.559, 5.838, 0.465], [1.491, 9.208, 5.734], [10.401, 0.11, 1.631], [1.155, 0.779, 4.212], [3.482, 7.691, 10.374]], "O": [[3.525, 5.09, 4.772], [8.024, 6.695, 4.752], [7.952, 9.076, 5.901], [5.765, 8.018, 4.217], [6.816, 0.94, 10.497], [9.254, 8.404, 1.7], [3.875, 9.59, 4.159], [7.896, 2.444, 8.729], [7.567, 10.454, 1.705], [7.709, 1.148, 5.233], [1.947, 5.787, 6.9], [5.679, 3.23, 9.925], [5.697, 9.95, 6.115], [7.809, 4.126, 0.687], [4.679, 3.905, 6.905], [0.802, 3.83, 0.314], [7.246, 6.974, 2.225], [7.827, 3.421, 3.627], [5.568, 3.228, 4.758], [9.884, 10.662, 6.114], [5.703, 1.103, 8.088], [1.406, 6.359, 4.537], [9.911, 2.686, 4.721], [5.261, 9.044, 8.551], [10.255, 10.468, 9.31], [5.462, 6.031, 6.359], [9.026, 10.022, 3.781], [6.504, 5.383, 8.575], [7.886, 6.906, 10.166], [8.965, 4.855, 8.608], [7.987, 3.59, 6.325], [1.842, 3.619, 8.298], [10.202, 2.886, 7.593], [8.292, 7.067, 7.483], [3.808, 8.079, 6.218], [3.531, 10.462, 7.202], [10.148, 7.56, 5.619]], "Si": [[6.064, 10.505, 0.901], [3.976, 5.992, 10.475], [5.034, 4.686, 5.399], [2.071, 5.064, 5.46], [6.417, 1.925, 9.281], [3.799, 0.175, 3.153], [1.142, 0.016, 8.603], [2.2, 3.525, 1.292], [2.689, 9.07, 6.923], [8.725, 3.481, 7.76], [8.583, 7.6, 5.998], [2.217, 5.204, 8.394], [1.058, 10.384, 2.831], [8.376, 2.638, 5.009], [6.734, 7.159, 0.672], [4.481, 2.184, 2.192], [4.674, 8.938, 10.106], [3.027, 0.629, 0.486], [4.872, 8.884, 5.238], [1.835, 7.897, 9.746], [5.106, 10.364, 7.583], [5.125, 5.212, 7.76], [0.365, 10.237, 0.109], [0.778, 0.131, 5.747], [0.131, 7.855, 1.68], [1.095, 2.736, 7.124], [1.949, 2.396, 4.047], [6.224, 4.164, 0.534], [8.952, 9.918, 2.186], [6.271, 3.865, 3.444], [6.743, 6.794, 3.758], [1.12, 5.483, 0.365], [0.804, 7.95, 4.773], [8.549, 10.435, 5.26], [7.928, 6.116, 8.744]], "Sr": [[3.459, 6.677, 2.877], [10.023, 4.714, 3.358], [9.314, 2.386, 0.192]]}}, "run_times": ["melt and quench on the learned potential PET-MAD-S 1.6 (with VASP's single points, to correct its pressure), 6 runs (99 to 100 atoms): 3,625 to 7,124 s each on 4 vCPUs (AMD EPYC, Intel Xeon).", "r²SCAN+rVV10 relaxation in VASP, 6 runs (99 to 100 atoms): 233 to 699 s each on 16 vCPUs (AMD EPYC).", "r²SCAN response to a field in VASP, 4 runs (99 to 100 atoms): 870 to 1,582 s each on 16 vCPUs (AMD EPYC).", "r²SCAN response to a field in VASP (again, by damped steps, as the Born charges had missed their sum rule) (100 atoms): 2,445 s on 16 vCPUs (AMD EPYC).", "r²SCAN+rVV10 force constants in VASP, 4 runs (99 to 100 atoms): 522 to 608 s each on 16 vCPUs (AMD EPYC, Intel Xeon).", "r²SCAN+rVV10 elastic constants in VASP, 6 runs (99 to 100 atoms): 668 to 1,102 s each on 16 vCPUs (AMD EPYC).", "HSE06 levels in VASP, 4 runs (99 to 100 atoms): 113 to 273 s each on 16 vCPUs (AMD EPYC).", "r²SCAN optical spectrum in VASP, 4 runs (99 to 100 atoms): 523 to 1,434 s each on 16 vCPUs (AMD EPYC)."]}